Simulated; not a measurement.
{"formula": "Ba6Bi2Te3O18", "space_group": "Immm", "property": "refractive index and optical absorption", "method": {"name": "r²SCAN by independent particles, moved to HSE06's gap, without excitons, local fields, phonons or spin–orbit coupling", "program": "dft", "known_error": "In our tests on 54 crystals with direct gaps over 1.2 eV, it missed the refractive index measured below the gap by 3% on average, while Abbe numbers were about a quarter too high, and absorption near the edge was often only half the measured."}, "notes": ["If p, d or f levels of Bi and Te form a band edge, spin–orbit coupling mixes them, which can brighten a weak or forbidden transition, though not one that parity forbids, and can shrink the spread between polarisations.", "The onsets share the error of HSE06's gap. In our tests on 56 compounds of Tl, Pb or Bi, HSE06 without spin–orbit coupling missed the measured gap by 0.5 eV on average, and was usually too wide.", "Coordinates of k are in the reciprocal axes of the conventional cell.", "The remaining notes are on the crystal's structure and ground state.", "With spin–orbit coupling a gap in r²SCAN is usually too narrow, so it needn't be nearer the real one than the gap without."], "caution": "Some of these results are doubtful; see the notes after them.", "values": {"refractive_index_at_long_wavelengths": 2.07, "electronic_permittivity": 4.27, "refractive_index_at_589_nm": 2.13, "refractive_index_at_589_nm_by_polarisation": {"along a": 2.14, "along b": 2.13, "along c": 2.13}, "birefringence_at_long_wavelengths": 0.007, "birefringence_at_589_nm": 0.011, "abbe_number": 21, "onset_of_direct_absorption_at_1_per_μm_eV": 3.82, "onset_above_band_gap_eV": 0.66, "onset_of_direct_absorption_at_10_per_μm_eV": 4.1, "direct_absorption_at_589_nm_per_μm": 0, "efficiency_of_an_ideal_solar_cell_0.5_μm_thick_by_direct_absorption_percent": 0.3}, "structure": {"cell": {"a": 6.003, "b": 8.519, "c": 18.053}, "sites": [["Ba", "4g", 0, 0.2776, 0], ["Ba", "8l", 0, 0.2329, 0.3467], ["Bi", "4i", 0, 0, 0.1664], ["Te", "2b", 0, 0.5, 0.5], ["Te", "4j", 0.5, 0, 0.3314], ["O", "4h", 0, 0.278, 0.5], ["O", "8l", 0, 0.2699, 0.1685], ["O", "8m", 0.2699, 0, 0.0771], ["O", "8m", 0.2713, 0, 0.2555], ["O", "8m", 0.275, 0, 0.4058]], "relaxed_in": "r²SCAN", "starting_structure": "a calculated one from the Materials Project"}, "ground_state": {"method": "r²SCAN", "program": "dft", "energy_above_hull_meV_per_atom": 0, "magnetic_order": "none"}, "notes_on_the_results": {"notes": ["Every transition is moved up by 0.61 eV, which makes the least direct gap 3.64 eV, as in HSE06. The band gap in HSE06 is 3.15 eV, and without phonons nothing is absorbed between the two.", "The transition across r²SCAN's least direct gap, at the zone-boundary point k = (0.5, 0.5, 0), is forbidden or nearly so: its Kane energy 2|p|²/m is under 0.01 eV. The first transition at that point whose mean Kane energy is 1 eV or more lies 0.49 eV higher.", "Some polarisation reaches 1 per μm at 3.73 eV, and at 3.94 eV all of them do, a spread of 0.21 eV. By axis, it is first reached at 3.94 eV along a, 3.73 eV along b and 3.89 eV along c.", "Up to 11 eV, the mean ε₂, smoothed, has peaks of 3.3 at 4.3 eV, 3.1 at 6.2 eV and 5.5 at 9.4 eV.", "Sunlight (AM1.5G) offers 1.2 mA/cm² above the band gap of 3.15 eV, of which a film 500 nm thick on a mirror, with no reflection at its front, absorbs 0.1 by direct transitions. With only the radiative loss of a perfect absorber with that gap, a film's efficiency would be 0.3%.", "Spin–orbit coupling, which is left out, narrows the band gap by 0.32 eV, and may move the onsets by as much. A solar cell's efficiency could be far from this one.", "The remaining notes are on the crystal's structure and ground state.", "Without spin–orbit coupling, a wide gap in r²SCAN of an oxide of Bi is typically within about 10% of the measured edge of absorption."]}, "run_times": {"this_property": ["HSE06 single point with band energies (29 atoms, 32 k-points, bands at 6 k-points): 75 s on 16 vCPUs (AMD EPYC).", "r²SCAN single point with independent-particle optics, 2 runs (29 atoms, 48 k-points): 54 s (1 k-point for the optics, 78 empty bands) and 30 min (125 empty bands) on 4 vCPUs (AMD EPYC).", "Together these used 2.4 vCPU-hours."]}}